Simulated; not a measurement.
{"series": "HCN* → CN* + H* on NiAl(110)", "what_changes": "the layer that covers the face", "about": "These values are gathered from the members' own records, and the series may have further members that aren't given here. A pair of members is compared in the methods that have both. The methods disagree on it if two put it in opposite orders, each by more than any stated margin, and it's otherwise too close to tell if one is within that margin. Signs are counted likewise. A percentage is null where the mean size is within the margin. Agreement between methods doesn't show that they're right.", "quantities": [{"quantity": "the top above the free molecule, in eV", "methods_and_checks": ["Plane-wave PAW DFT. rev-vdW-DF2 made the structures and vibrations, from starts that learned potentials proposed, and r²SCAN+rVV10, optB88-vdW and RPBE are single points on those structures. optB88-vdW is close kin to rev-vdW-DF2, so their agreement shows little. RPBE has no dispersion, so it binds large fragments too weakly, to the slab and to each other. A star marks what is adsorbed. Energies are electronic, with no zero-point energy unless they say so. PET-MAD ran with D3 dispersion. A covered cell keeps its whole layer, and no barrier to getting through that is counted. Against 15 barriers of small molecules on Ru, Rh, Ir and NiAl, derived from measurements (three are those of functionals that match molecular beams, one of them RPBE), the mean absolute error was 0.41 eV (46% of the mean size) in rev-vdW-DF2, 0.50 (55%) in r²SCAN+rVV10, 0.35 (39%) in optB88-vdW and 0.16 (18%) in RPBE. On average rev-vdW-DF2 put the 7 from the gas 0.56 eV (77%) too low, the 5 splittings on the surface 0.29 eV (31%) too low and the 3 recombinations 0.28 eV (22%) too high. In rev-vdW-DF2, 29 differences between them of over 0.2 eV (0.87 on average) were 58% off, and 86% had the right sign. So rev-vdW-DF2 missed our pass mark (0.2 eV and 25%, with differences under 50% off and 85% right in sign). RPBE met it. Trends between faces are barely tested. No measured case had a halogen, a precursor or a large ligand, or was on Mo or a silicide. That check is of clean faces. Among spectators only two values were checked, water's binding among O on Ru and CO's barrier to burning among O on Rh (with 0.44 of a layer, against the measured 0.5), and the mean absolute error was 0.18 eV (20% of the mean size) in rev-vdW-DF2, 0.33 (37%) in r²SCAN+rVV10, 0.18 (21%) in optB88-vdW and 0.27 (30%) in RPBE. These are too few for a pass."], "members": [{"member": "none", "rev-vdW-DF2": -0.2, "r²SCAN+rVV10": -0.43, "optB88-vdW": -0.12, "RPBE": 0.67}, {"member": "Al(CH3)*, 7 in the cell, or 7.5 a nm²", "note": "Its own record lists doubts. ", "rev-vdW-DF2": 1.52, "r²SCAN+rVV10": 1.45, "optB88-vdW": 1.64, "RPBE": 2.31}], "agreement": {"margin": 0.05, "all methods but RPBE": {"on_each_member's_sign": {"agree": 2, "disagree": 0}, "on_each_pair's_order": {"agree": 1, "disagree": 0}}, "all methods": {"on_each_member's_sign": {"agree": 1, "disagree": 1}, "on_each_pair's_order": {"agree": 1, "disagree": 0}}, "r²SCAN+rVV10 against rev-vdW-DF2": {"on_each_member's_sign": {"agree": 2, "disagree": 0}, "on_each_pair's_order": {"agree": 1, "disagree": 0}, "mean_difference": -0.15, "mean_absolute_difference_as_percent_of_the_mean_size": 17.4, "mean_absolute_difference_in_changes_between_members_as_percent_of_their_mean_size": 9.3}, "optB88-vdW against rev-vdW-DF2": {"on_each_member's_sign": {"agree": 2, "disagree": 0}, "on_each_pair's_order": {"agree": 1, "disagree": 0}, "mean_difference": 0.1, "mean_absolute_difference_as_percent_of_the_mean_size": 11.6, "mean_absolute_difference_in_changes_between_members_as_percent_of_their_mean_size": 2.3}, "RPBE against rev-vdW-DF2": {"on_each_member's_sign": {"agree": 1, "disagree": 1}, "on_each_pair's_order": {"agree": 1, "disagree": 0}, "mean_difference": 0.83, "mean_absolute_difference_as_percent_of_the_mean_size": 96.5, "mean_absolute_difference_in_changes_between_members_as_percent_of_their_mean_size": 4.7}}}]}